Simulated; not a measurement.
{"formula": "Ni7Pt5", "space_group": "P1", "property": "electric field gradients and quadrupole couplings", "method": {"name": "r²SCAN", "program": "our DFT code", "known_error": "These runs use our DFT code's usual PAW data, as the ground state did."}, "notes": ["The gradients are for atoms at rest. Vzz is the tensor's principal value of largest size. A coupling is the size of eQVzz/h, for the isotope's tabulated quadrupole moment Q (Stone, IAEA, INDC(NDS)-0833, 2021). A site's number counts its element's sites in the structure's order.", "Spin–orbit coupling is left out, which can move the gradients at and beside Pt. In our tests it moved some heavy elements' by next to nothing, and Bi's in Bi₂Se₃ by over half.", "The gradients are those of the magnetic state, whose order, uneven filling of the orbitals or slight distortion can give a site a gradient or an asymmetry that the structure's symmetry forbids. Where it makes a site's atoms differ, the largest is given. An NQR line leaves out the hyperfine field of that order, which would split it.", "The remaining notes are on the crystal's structure and ground state.", "Another structure of this formula, one from Alexandria in space group P2, lies 15 meV per atom below the crystal.", "r²SCAN can give a metal moments that are too large, or that the real one lacks, and can choose the wrong order."], "caution": "Some of these results are doubtful; see the notes after them.", "values": {"sites": {"Ni1": {"Vzz_1e21_V_per_m2": 0.64, "asymmetry": 0.89, "isotope": "61Ni", "quadrupole_coupling_size_MHz": 2.5, "highest_NQR_line_MHz": 1.41}, "Ni2": {"Vzz_1e21_V_per_m2": 1.35, "asymmetry": 0.76, "isotope": "61Ni", "quadrupole_coupling_size_MHz": 5.28, "highest_NQR_line_MHz": 2.88}, "Ni3": {"Vzz_1e21_V_per_m2": 2.52, "asymmetry": 0.75, "isotope": "61Ni", "quadrupole_coupling_size_MHz": 9.89, "highest_NQR_line_MHz": 5.39}, "Ni4": {"Vzz_1e21_V_per_m2": 1.15, "asymmetry": 0.66, "isotope": "61Ni", "quadrupole_coupling_size_MHz": 4.49, "highest_NQR_line_MHz": 2.41}, "Ni5": {"Vzz_1e21_V_per_m2": 1.37, "asymmetry": 0.41, "isotope": "61Ni", "quadrupole_coupling_size_MHz": 5.38, "highest_NQR_line_MHz": 2.76}, "Ni6": {"Vzz_1e21_V_per_m2": 1.39, "asymmetry": 0.84, "isotope": "61Ni", "quadrupole_coupling_size_MHz": 5.45, "highest_NQR_line_MHz": 3.03}, "Ni7": {"Vzz_1e21_V_per_m2": 1.92, "asymmetry": 0.48, "isotope": "61Ni", "quadrupole_coupling_size_MHz": 7.52, "highest_NQR_line_MHz": 3.9}, "Pt1": {"Vzz_1e21_V_per_m2": -5.69, "asymmetry": 0.69, "Vzz_axis": "at 49° to its shortest bond (to Ni)"}, "Pt2": {"Vzz_1e21_V_per_m2": -4.47, "asymmetry": 0.28, "Vzz_axis": "at 66° to its shortest bond (to Ni)"}, "Pt3": {"Vzz_1e21_V_per_m2": -3.61, "asymmetry": 0.57, "Vzz_axis": "at 60° to its shortest bond (to Ni)"}, "Pt4": {"Vzz_1e21_V_per_m2": -7.27, "asymmetry": 0.77, "Vzz_axis": "at 73° to its shortest bond (to Ni)"}, "Pt5": {"Vzz_1e21_V_per_m2": -2.91, "asymmetry": 0.82, "Vzz_axis": "at 41° to its shortest bond (to Ni)"}}}, "structure": {"cell": {"a": 5.287, "b": 5.856, "c": 5.878, "alpha": 72.14, "beta": 63.66, "gamma": 76.92}, "sites": [["Ni", "1a", 0, 0, 0], ["Ni", "1a", 0.0816, 0.3157, 0.1751], ["Ni", "1a", 0.243, 0.9946, 0.5149], ["Ni", "1a", 0.3234, 0.3248, 0.6728], ["Ni", "1a", 0.4146, 0.661, 0.8407], ["Ni", "1a", 0.754, 0.9915, 0.5081], ["Ni", "1a", 0.8397, 0.319, 0.6703], ["Pt", "1a", 0.1601, 0.6531, 0.3368], ["Pt", "1a", 0.4914, 0.0053, 0.9863], ["Pt", "1a", 0.5862, 0.3086, 0.1813], ["Pt", "1a", 0.6562, 0.6553, 0.3575], ["Pt", "1a", 0.9278, 0.6622, 0.8376]], "relaxed_in": "r²SCAN", "starting_structure": "a calculated one from the Alexandria database"}, "ground_state": {"method": "r²SCAN", "program": "our DFT code", "energy_above_hull_meV_per_atom": 39, "magnetic_order": "ferromagnetic"}, "notes_on_the_results": {"notes": ["By Löwdin's projections in our DFT code, Pt1's d orbitals hold 9.02 electrons, and dxy + dx²−y² − (dxz + dyz)/2 − dz² is +0.04, with z along the axis of Vzz; Pt2's d orbitals hold 9.02 electrons, and dxy + dx²−y² − (dxz + dyz)/2 − dz² is +0.02, with z along the axis of Vzz; Pt4's d orbitals hold 9.04 electrons, and dxy + dx²−y² − (dxz + dyz)/2 − dz² is +0.04, with z along the axis of Vzz. These counts move charge from anions to cations, so they compare only between sites with like neighbours, and to about 0.03 electron. A positive imbalance makes Vzz more positive, but uneven p orbitals, which aren't counted, often outweigh it.", "The gradient at Pt1, Pt2, Pt3, Pt4 and Pt5 is what is left of large parts that cancel.", "The gradient at Ni1, Ni2, Ni3, Ni4, Ni5, Ni6 and Ni7 is less sure than the known error says. In our repeats of gradients over 0.3 × 10²¹ V/m² that passed our other checks, our DFT code's and VASP's sizes differed by over a quarter at 17 of 48 sites of Ni, against 4% of the sites of most other elements.", "At Ni1, Ni2, Ni3, Ni4, Ni5, Ni6 and Ni7, a coarser mesh of k-points may change the gradient by up to a quarter, or by 0.04 × 10²¹ V/m² where it is small.", "We haven't compared a gradient at Pt1, Pt2, Pt3, Pt4 and Pt5 with measurement, so the known error doesn't cover it.", "Where the asymmetry is near 1, Vzz's sign and axis say little."]}, "run_times": {"this_property": ["Our DFT code, r²SCAN single point with electric field gradients (12 atoms, 1,320 k-points, spin-polarised): 5.8 min on 16 vCPUs (Intel Xeon).", "Our DFT code, r²SCAN single point with electric field gradients on a coarser k-mesh as a check (12 atoms, 630 k-points, spin-polarised): 7.9 min on 16 vCPUs (Intel Xeon).", "Our DFT code, r²SCAN single point (12 atoms, 630 k-points, spin-polarised): 5.2 min on 16 vCPUs (AMD EPYC).", "Together these used 5.1 vCPU-hours."]}}